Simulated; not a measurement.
{"formula": "BaW(PO4)2", "space_group": "C2/m", "property": "refractive index and optical absorption", "method": {"name": "r²SCAN+U by independent particles, moved to HSE06's gap, without excitons, local fields, phonons or spin–orbit coupling", "program": "dft", "known_error": "We have no test on magnets, and in our tests on 54 other crystals with direct gaps over 1.2 eV, it missed the refractive index measured below the gap by 3% on average."}, "notes": ["In a magnet one shift for all transitions is crude, and those within an ion's own shell, which colour many such crystals, are missing. If p, d or f levels of W form a band edge, spin–orbit coupling mixes them, which can brighten a weak or forbidden transition, though not one that parity forbids, and can shrink the spread between polarisations.", "Spin–orbit coupling, which is left out, may change the gap and this spectrum.", "The onsets share the error of HSE06's gap. In our one test on a magnet of a 4d or 5d metal HSE06's gap was about 2 eV wider than the measured one, and in 44 magnetic insulators of 3d metals it missed by 0.7 eV on average.", "The remaining notes are on the crystal's structure and ground state.", "The gap in r²SCAN+U may be too narrow, but a U on Mo or W can also open a gap in a crystal that is really a metal.", "The magnetic orders were compared without spin–orbit coupling, which is strong on W, and can change which is lowest.", "r²SCAN+U can choose the wrong magnetic order, or give one to a crystal that really has none."], "caution": "Some of these results are doubtful; see the notes after them.", "values": {"refractive_index_at_long_wavelengths": 1.79, "electronic_permittivity": 3.21, "refractive_index_at_589_nm": 1.83, "refractive_index_at_589_nm_by_polarisation": {"at 7° from b": 1.8, "at 25° from c": 1.81, "at 29° from a": 1.87}, "birefringence_at_long_wavelengths": 0.063, "birefringence_at_589_nm": 0.07, "abbe_number": null, "onset_of_direct_absorption_at_1_per_μm_eV": 3.58, "onset_above_band_gap_eV": 1.8, "onset_of_direct_absorption_at_10_per_μm_eV": 4.39, "direct_absorption_at_589_nm_per_μm": 0.047, "efficiency_of_an_ideal_solar_cell_0.5_μm_thick_by_direct_absorption_percent": 1.7}, "structure": {"cell": {"a": 8.202, "b": 5.313, "c": 7.868, "beta": 94.94}, "sites": [["Ba", "2a", 0, 0, 0], ["W", "2c", 0, 0, 0.5], ["P", "4i", 0.372, 0, 0.711], ["O", "4i", 0.2382, 0, 0.5607], ["O", "4i", 0.3125, 0, 0.8874], ["O", "8j", 0.0224, 0.2619, 0.3098]], "relaxed_in": "r²SCAN+U (U = 3 eV on W)", "starting_structure": "a calculated one from the Open Quantum Materials Database"}, "ground_state": {"method": "r²SCAN+U", "program": "dft", "energy_above_hull_meV_per_atom": 0, "magnetic_order": "antiferromagnetic"}, "notes_on_the_results": {"notes": ["Every transition is moved down by 0.22 eV, which makes the least direct gap 1.78 eV, as in HSE06. That is also its band gap.", "The transition across r²SCAN+U's least direct gap is forbidden or nearly so: its Kane energy 2|p|²/m is under 0.01 eV. No transition at that point up to 3.0 eV higher has a mean Kane energy of 1 eV.", "Direct absorption that is under 1 per μm, but can still matter in a thick piece, begins at the least direct gap of 1.78 eV.", "Some polarisation reaches 1 per μm at 3.55 eV, and at 4.02 eV all of them do, a spread of 0.47 eV. The first polarisation lies at 12° from b and the last at 22° from c, 87° apart. In between, the strongest absorption falls back to 0.02 per μm, at 3.75 eV.", "Up to 9 eV, the mean ε₂, smoothed by 0.1 eV, has peaks of 1.4 at 4.6 eV, 1.4 at 5.7 eV and 3.2 at 8.8 eV.", "Light of 589 nm lies above the direct gap, so the index there is the real part of a complex one, which we haven't tested and which can change fast with the wavelength. The mean index rises by 0.0249 from 656 to 486 nm, for an Abbe number of 33.2, which doesn't count, since the crystal absorbs at or near those wavelengths.", "Sunlight (AM1.5G) offers 20.3 mA/cm² above the band gap of 1.78 eV, of which a film 500 nm thick on a mirror, with no reflection at its front, absorbs 1.4. With only the radiative loss of a perfect absorber with that gap, a film's efficiency would be 1.7%.", "HSE06 can hold up moments and open a false gap in a compound of a 4d or 5d metal that is really a metal, as many ruthenates and molybdates are.", "The remaining notes are on the crystal's structure and ground state.", "The lowest calculated mixture of competing phases rests on the fitted energy of W, with which that metal's compounds are usually off by 0.1 eV for each of its atoms, and seldom by over 0.3. Alloys and other metal-rich compounds of W are left out in r²SCAN+U, and one of them might lower the mixture."]}, "run_times": {"this_property": ["HSE06 single point, 2 runs (24 atoms, 32 k-points, spin-polarised): 1.8 to 3.1 min each on 16 vCPUs (Intel Xeon).", "PBEsol+U single point, 2 runs (24 atoms, 12 k-points, spin-polarised): 20 to 26 s each on 4 vCPUs (Intel Xeon).", "PBEsol+U search for the lowest filling of the orbitals (24 atoms, 12 k-points, spin-polarised, light settings): 2.2 min on 4 vCPUs (Intel Xeon).", "r²SCAN+U single point with independent-particle optics (24 atoms, 120 k-points, 175 bands, k·p interpolation between the k-points, spin-polarised): 2.5 min on 16 vCPUs (Intel Xeon).", "r²SCAN+U single point with independent-particle optics (24 atoms, 120 k-points, 1 k-point for the optics, 55 empty bands, spin-polarised): 79 s on 16 vCPUs (Intel Xeon).", "Together these used 2.5 vCPU-hours."]}}